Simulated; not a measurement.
{"material": "amorphous SiO₂/largely crystalline HfO₂ with an oxide layer of Rb, at 10.9×10¹⁴ cations/cm²", "family": "thinner and thicker dipole layers between amorphous silica and largely crystalline hafnia", "design": {"dopant": "Rb", "codopant": null, "share": 50, "cations": 12}, "added_cations_1e14_per_cm2": {"Rb": 10.88}, "method": "Learned potentials made this structure. NEP89 quenched the two films, and PET-MAD relaxed them, and then, with every mass set to 25 u, melted the middle of the stack at 5000 K, held it at 3200 K for 4.5 ps, cooled it to 1400 K in 9 ps and then to 100 K, and relaxed it. r²SCAN at 500 eV (PAW, Γ point, dipole correction) then relaxed it for up to 12 steps, towards 0.12 eV/Å. Atoms tagged 0 stayed where the potentials put them, and those tagged 2 moved as one body. The undoped stacks' and crystalline oxides' values were calculated beforehand in the DFT code, with the same PAW files. A threshold shift is the vacuum step of a blank, which is the same stack with a layer of HfO₂, less this stack's. The blank's layer has as many cations as this one. What HSE06 adds to the blank is taken from a blank with eight. No cell was tested for whether bonds still join the silica to the hafnia.", "check_against_measurements": "At this dose the method failed its check. With La, Al and Y, mean shifts from the blank were 0.37 V off, where predicting no shift gives 0.29, though the three came out in the measured order. From the stack with no layer, which wasn't the check's zero, they were 0.20 V off. The measured values were interpolated or scaled from other doses, and the other elements and quantities are unchecked at this one. No measured shift was compared for Rb.", "limits": "There is no silicon channel, gate metal or fixed charge, and the layer was put at the interface by hand. The potentials have no explicit long-range electrostatics. PET-MAD's energies favour large dipoles more than r²SCAN's do, so it probably exaggerates differences between layers. The slab's free faces can set its gap. The melt's height is fixed by an assumed volume for each oxide, which the added thickness mostly repeats.", "note": "This is one small glass. Its step scatters from glass to glass by 0.6 to 1.2 V, depending on the layer, so only the mean of many is a prediction. A state's shares are as the DFT code divides it among the atoms, and another division would give other shares.", "zero_of_the_shifts": "The blank only adds HfO₂ to HfO₂, which should shift nothing, yet its vacuum step lies 0.41 ± 0.05 V from that of the stack with no layer, for an unknown cause. So the zero of these shifts is unsure by about that much, and those from the blank were mostly more negative than the measured ones.", "threshold_shift_of_all_cells_V": {"mean": -2.973, "standard_error": 0.124, "cells": 98, "mean_from_the_stack_with_no_layer": -2.576}, "r2SCAN": {"vacuum_step_hafnia_less_silica_eV": 0.982, "slab_gap_eV": 2.844, "highest_filled_state_shares": {"O": 0.95, "Si": 0.0, "Hf": 0.04, "Rb": 0.01}, "lowest_empty_state_shares": {"O": 0.43, "Si": 0.1, "Hf": 0.01, "Rb": 0.46}, "threshold_shift_V": -2.73, "largest_force_left_eV_per_angstrom": 0.462, "dopants": {"Rb": {"effective_coordination_number": 4.86, "oxygen_bond_angstrom": 2.847, "share_of_its_oxygens_on_Si": 0.57, "share_of_its_oxygens_on_Hf": 0.43}}, "Si_O_Si_bridges": 45, "oxygens_on_one_Si": 6, "O_O_bonds": 0}, "structure_from_the_learned_potentials": {"cell_angstrom": [10.5, 10.5, 31.0], "elements": "O Si O O O Si Si Si Si O O Si O O O O Si O O O O O O Si O Si O O O O O Si O O O O Si O O Si O O Si O Si Si O O O Si Si Si Si O Si Si O Si O O O Si Si O O O O O O O O O O Hf O O O Hf Hf Hf O O O Hf O O O O Hf Hf Hf Hf O Hf Hf O O O O O Hf Hf O O O Hf Hf Hf O O O O O O O Hf O O O O O O O Hf O O Hf Hf Hf O O Hf O O O O Hf O O O O O O Hf Rb O Rb Rb O O Rb Rb Rb O Rb Rb Rb Rb O Rb Rb O", "tags": "100111011111110000011000110101110111101010111000010100011101000001110001222211122121211111112122112221212221222211121112211212122111221122112212111111111111111111", "positions_angstrom": [[5.206, 8.204, 11.917], [4.524, 10.298, 5.923], [1.972, 4.996, 6.469], [3.235, 10.311, 10.008], [2.604, 4.394, 11.08], [5.822, 2.078, 10.95], [3.104, 3.962, 7.039], [10.254, 6.617, 12.519], [5.938, 9.355, 10.974], [0.99, 9.072, 9.805], [2.787, 3.959, 13.799], [0.69, 0.102, 12.941], [0.81, 0.02, 14.536], [7.114, 2.443, 10.005], [4.598, 0.019, 7.561], [3.506, 0.895, 5.259], [0.924, 6.164, 6.934], [7.426, 4.479, 6.316], [9.435, 8.549, 8.633], [0.875, 5.415, 12.636], [7.487, 9.208, 11.397], [1.912, 10.171, 6.864], [0.801, 6.593, 8.503], [9.848, 1.529, 6.267], [10.397, 7.604, 13.733], [7.552, 4.911, 12.591], [3.828, 8.836, 5.698], [8.117, 1.135, 12.237], [4.62, 3.964, 6.372], [3.438, 6.301, 12.78], [4.671, 5.796, 10.487], [0.104, 7.745, 9.477], [3.237, 8.404, 8.217], [5.967, 2.483, 12.521], [8.8, 5.923, 12.669], [6.322, 5.441, 13.409], [2.248, 9.231, 10.779], [7.57, 10.186, 7.516], [8.184, 3.512, 13.238], [2.565, 8.672, 6.743], [1.989, 9.683, 12.297], [9.697, 3.078, 6.674], [7.389, 2.085, 13.333], [5.5, 8.989, 9.468], [4.15, 6.98, 11.492], [2.15, 1.126, 6.142], [9.974, 0.565, 7.58], [9.91, 5.659, 6.55], [6.497, 2.114, 6.903], [3.863, 4.425, 10.053], [7.138, 0.727, 6.332], [8.656, 10.372, 11.432], [8.919, 4.444, 7.022], [8.658, 4.427, 8.64], [4.135, 9.626, 8.846], [7.338, 4.018, 9.56], [5.565, 0.457, 11.078], [2.438, 4.955, 12.646], [6.092, 4.233, 8.518], [2.962, 7.786, 10.761], [2.488, 2.455, 7.038], [8.942, 10.105, 8.398], [6.124, 3.7, 6.975], [1.508, 7.546, 6.26], [8.492, 1.073, 5.488], [7.325, 4.802, 10.939], [8.883, 0.279, 9.875], [10.249, 7.087, 10.903], [3.309, 4.565, 8.504], [6.03, 0.002, 5.387], [0.724, 1.404, 5.41], [4.582, 2.958, 10.351], [3.555, 2.764, 23.923], [5.305, 3.88, 24.204], [0.058, 5.29, 23.722], [5.299, 5.251, 25.673], [1.85, 6.628, 21.661], [7.218, 0.212, 21.655], [7.008, 5.532, 21.544], [7.058, 1.297, 25.313], [7.056, 0.04, 23.732], [7.045, 9.545, 20.033], [1.804, 0.001, 25.685], [1.907, 3.072, 19.331], [7.053, 8.014, 23.914], [5.335, 9.485, 22.144], [1.855, 9.335, 21.922], [3.336, 1.729, 20.004], [1.909, 8.026, 19.897], [5.144, 3.026, 20.117], [0.067, 5.688, 21.492], [0.058, 2.741, 21.615], [3.544, 5.291, 23.722], [8.759, 8.024, 19.784], [8.809, 3.879, 24.207], [8.802, 5.254, 25.674], [0.021, 9.363, 19.815], [1.65, 4.046, 22.124], [8.811, 0.001, 25.684], [5.306, 0.002, 25.687], [5.303, 9.132, 24.214], [3.57, 5.547, 21.592], [3.552, 0.04, 23.73], [6.822, 4.234, 20.102], [0.058, 2.764, 23.924], [3.549, 6.542, 25.308], [1.806, 3.881, 24.21], [0.093, 10.377, 21.49], [0.057, 0.042, 23.726], [0.052, 8.016, 23.917], [5.309, 2.444, 25.733], [1.798, 7.694, 25.737], [0.106, 6.884, 19.83], [3.671, 9.509, 20.064], [5.629, 1.367, 21.198], [3.557, 1.295, 25.313], [9.034, 4.06, 22.112], [5.548, 2.753, 18.254], [5.16, 4.129, 22.075], [1.808, 2.444, 25.741], [5.303, 7.692, 25.735], [2.035, 8.03, 17.994], [8.663, 7.916, 17.902], [7.05, 6.544, 25.303], [0.459, 1.648, 19.904], [7.048, 5.29, 23.718], [3.402, 0.367, 21.546], [8.804, 9.132, 24.21], [0.058, 1.293, 25.314], [1.695, 3.037, 17.481], [3.771, 6.968, 20.018], [5.308, 8.183, 20.612], [7.06, 2.765, 23.92], [8.799, 7.694, 25.734], [5.303, 6.69, 21.995], [8.75, 6.587, 21.51], [1.801, 9.132, 24.211], [3.551, 8.015, 23.923], [8.964, 1.334, 21.547], [9.897, 9.807, 12.24], [1.802, 5.252, 25.684], [8.807, 2.445, 25.74], [8.854, 9.318, 22.063], [0.052, 6.546, 25.307], [7.306, 7.817, 13.941], [3.497, 4.343, 19.912], [1.351, 0.158, 17.563], [3.44, 1.432, 13.263], [0.25, 4.186, 20.066], [6.814, 6.987, 19.953], [8.502, 2.712, 18.721], [9.027, 9.796, 15.828], [5.183, 0.19, 17.946], [7.17, 1.452, 14.751], [5.14, 3.717, 15.207], [0.296, 3.094, 14.578], [2.243, 8.048, 14.831], [5.314, 5.71, 18.01], [0.826, 1.557, 12.336], [0.429, 2.714, 10.012], [0.206, 6.074, 17.313], [1.573, 1.318, 22.071]]}, "structure_after_r2SCAN": {"cell_angstrom": [10.5, 10.5, 31.0], "elements": "O Si O O O Si Si Si Si O O Si O O O O Si O O O O O O Si O Si O O O O O Si O O O O Si O O Si O O Si O Si Si O O O Si Si Si Si O Si Si O Si O O O Si Si O O O O O O O O O O Hf O O O Hf Hf Hf O O O Hf O O O O Hf Hf Hf Hf O Hf Hf O O O O O Hf Hf O O O Hf Hf Hf O O O O O O O Hf O O O O O O O Hf O O Hf Hf Hf O O Hf O O O O Hf O O O O O O Hf Rb O Rb Rb O O Rb Rb Rb O Rb Rb Rb Rb O Rb Rb O", "tags": "100111011111110000011000110101110111101010111000010100011101000001110001222211122121211111112122112221212221222211121112211212122111221122112212111111111111111111", "positions_angstrom": [[5.164, 8.303, 11.969], [4.524, 10.298, 5.923], [1.972, 4.996, 6.469], [3.23, 10.324, 9.988], [2.567, 4.446, 11.034], [5.795, 2.153, 10.952], [3.104, 3.962, 7.039], [10.268, 6.685, 12.481], [5.896, 9.425, 11.012], [1.02, 9.063, 9.758], [2.647, 3.933, 13.703], [0.631, 0.212, 12.797], [0.867, 0.356, 14.36], [7.125, 2.564, 10.087], [4.598, 0.019, 7.561], [3.506, 0.895, 5.259], [0.924, 6.164, 6.934], [7.426, 4.479, 6.316], [9.435, 8.549, 8.633], [0.762, 5.384, 12.521], [7.437, 9.35, 11.447], [1.912, 10.171, 6.864], [0.801, 6.593, 8.503], [9.848, 1.529, 6.267], [10.592, 7.652, 13.658], [7.456, 5.249, 12.474], [3.828, 8.836, 5.698], [8.099, 1.301, 12.248], [4.62, 3.964, 6.372], [3.35, 6.315, 12.8], [4.657, 5.843, 10.499], [0.11, 7.76, 9.462], [3.237, 8.404, 8.217], [5.887, 2.567, 12.52], [8.743, 6.186, 12.708], [6.158, 5.844, 13.108], [2.254, 9.229, 10.765], [7.57, 10.186, 7.516], [8.002, 3.808, 13.112], [2.565, 8.672, 6.743], [1.915, 9.733, 12.239], [9.697, 3.078, 6.674], [7.351, 2.325, 13.283], [5.498, 9.021, 9.496], [4.183, 6.998, 11.584], [2.15, 1.126, 6.142], [9.974, 0.565, 7.58], [9.91, 5.659, 6.55], [6.497, 2.114, 6.903], [3.849, 4.487, 10.056], [7.138, 0.727, 6.332], [8.611, 10.507, 11.447], [8.919, 4.444, 7.022], [8.658, 4.427, 8.64], [4.135, 9.626, 8.846], [7.334, 4.106, 9.565], [5.538, 0.542, 11.041], [2.339, 4.993, 12.598], [6.092, 4.233, 8.518], [2.998, 7.806, 10.797], [2.488, 2.455, 7.038], [8.942, 10.105, 8.398], [6.124, 3.7, 6.975], [1.508, 7.546, 6.26], [8.492, 1.073, 5.488], [7.362, 5.052, 10.826], [8.851, 0.311, 9.863], [10.227, 7.113, 10.866], [3.309, 4.565, 8.504], [6.03, 0.002, 5.387], [0.724, 1.404, 5.41], [4.558, 3.014, 10.33], [2.692, 3.603, 23.154], [4.443, 4.72, 23.435], [-0.804, 6.13, 22.953], [4.436, 6.091, 24.904], [1.072, 7.451, 20.926], [6.346, 1.044, 20.921], [6.165, 6.296, 20.746], [6.195, 2.137, 24.545], [6.193, 0.88, 22.963], [6.189, 10.338, 19.305], [0.942, 0.841, 24.917], [1.059, 3.955, 18.649], [6.19, 8.854, 23.146], [4.502, 10.282, 21.392], [0.941, 10.168, 21.049], [2.451, 2.578, 19.289], [1.173, 8.888, 19.241], [4.331, 3.706, 19.343], [-0.75, 6.566, 20.756], [-0.834, 3.6, 20.855], [2.681, 6.131, 22.953], [7.888, 8.824, 19.073], [7.946, 4.719, 23.438], [7.939, 6.094, 24.905], [-1.15, 10.335, 19.02], [0.794, 4.883, 21.329], [7.948, 0.841, 24.915], [4.443, 0.842, 24.918], [4.44, 9.972, 23.445], [2.773, 6.334, 20.823], [2.69, 0.879, 22.961], [5.933, 5.023, 19.248], [-0.805, 3.604, 23.156], [2.686, 7.382, 24.539], [0.943, 4.721, 23.442], [-0.828, 11.24, 20.707], [-0.806, 0.882, 22.957], [-0.811, 8.856, 23.149], [4.446, 3.284, 24.964], [0.935, 8.534, 24.968], [-0.685, 7.85, 19.153], [2.872, 10.364, 19.326], [4.686, 2.184, 20.601], [2.694, 2.134, 24.545], [8.142, 4.923, 21.329], [4.85, 3.07, 17.577], [4.343, 4.932, 21.294], [0.946, 3.284, 24.972], [4.441, 8.532, 24.967], [1.198, 9.056, 17.331], [7.772, 8.707, 17.145], [6.188, 7.384, 24.534], [-0.433, 2.544, 19.156], [6.186, 6.13, 22.949], [2.534, 1.222, 20.809], [7.941, 9.972, 23.441], [-0.805, 2.133, 24.545], [0.954, 3.928, 16.796], [2.935, 7.791, 19.222], [4.478, 9.016, 19.863], [6.197, 3.605, 23.151], [7.936, 8.534, 24.966], [4.462, 7.49, 21.212], [7.885, 7.411, 20.71], [0.939, 9.972, 23.442], [2.688, 8.855, 23.154], [8.046, 2.196, 20.795], [9.789, 9.856, 12.295], [0.94, 6.092, 24.915], [7.944, 3.284, 24.972], [7.964, 10.161, 21.32], [-0.811, 7.386, 24.538], [7.875, 8.383, 14.248], [2.752, 5.135, 19.109], [2.449, 1.22, 16.876], [3.296, 1.574, 12.896], [-0.602, 5.102, 19.297], [5.945, 7.768, 19.166], [7.77, 3.604, 17.853], [9.572, 10.804, 16.532], [5.922, 0.576, 16.769], [7.261, 1.819, 14.761], [5.008, 4.095, 14.918], [0.072, 3.232, 14.355], [2.221, 8.472, 14.845], [4.484, 6.495, 17.315], [0.682, 1.553, 11.955], [0.444, 2.923, 9.848], [-0.451, 6.832, 16.644], [0.686, 2.16, 21.309]]}, "run_times": ["melt and quench of 2 cells with the learned potential PET-MAD, 64 runs (162 atoms): 3,650 to 7,437 s each on 4 vCPUs (AMD EPYC).", "r²SCAN relaxation, 106 runs (162 atoms): 187 to 972 s each on 16 vCPUs (AMD EPYC, Intel Xeon).", "HSE06 single point, 4 runs (162 atoms): 448 to 1,031 s each on 16 vCPUs (AMD EPYC, Intel Xeon).", "r²SCAN relaxation (162 atoms): 435 s on 16 vCPUs (AMD EPYC)."]}